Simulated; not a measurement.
{"formula": "Y2PtAuIn4", "space_group": "Amm2", "property": "optical response and colour of a metal", "method": {"name": "r²SCAN", "program": "dft", "known_error": "In our tests on 21 metals, its reflectance near 633 nm missed the measured one by 4 percentage points in the median, but by 19 to 28 in copper, TiN and AuAl₂, and in an earlier test by 38 in VN."}, "notes": ["The spectrum is that of independent particles, without local fields or spin–orbit coupling. The free electrons' damping isn't calculated, but taken as 0.1 eV. The transitions between bands are smeared by 0.1 eV, and their lifetimes, which would smooth peaks and dips, are left out.", "A reflectance is a flat surface's at normal incidence, and the colour is that of its mirror reflection in daylight. They and ε are means over polarisations. The film is free-standing and has that mean ε, and the sunlight is AM1.5G. The sphere is far smaller than the wavelength, and a value for a range is a mean over photon energy.", "The lowest plasmon is taken as the first energy at which ε₁ rises through zero with an ε₂ under 2, or under 5 if that zero is sharp. The strongest peak of energy loss can lie far higher. Over 8 eV ε₁ often grazes zero, so the plasmon can be many eV wide, and another zero could have counted. Its energy hasn't been tested against measurement."], "values": {"unscreened_plasma_energy_of_free_electrons_eV": 3.48, "least_unscreened_plasma_energy_over_polarisations_eV": 2.93, "polarisation_of_plasmon_and_onset": "along b", "lowest_plasmon_eV": 12.32, "interband_onset_eV": null, "reflectance_percent": {"450 nm": 54, "550 nm": 56, "633 nm": 59, "650 nm": 59}, "permittivity_at_633_nm": {"ε1": -1.4, "ε2": 27}, "interband_ε2": {"0.5 eV": 24, "0.75 eV": 18, "1 eV": 30, "1.25 eV": 31, "1.5 eV": 30, "2 eV": 26, "3 eV": 14, "5 eV": 6.6}, "plasmonic_quality_−ε1/ε2_at_633_nm": 0.05, "colour_CIELAB": {"L*": 80, "a*": 1, "b*": 2, "C*": 3}, "sunlight_absorbed_by_an_opaque_piece_percent": 44, "daylight_through_a_10_nm_film_percent": 20, "width_of_hyperbolic_range_eV": 0.0, "absorption_of_a_small_sphere_in_water_um2_per_um3": {"400 to 700 nm": 14, "700 to 1350 nm": 3.9}, "mean_interband_ε2_from_800_to_2500_nm": 27}, "structure": {"cell": {"a": 7.411, "b": 4.524, "c": 10.651}, "sites": [["Y", "2a", 0, 0, 0], ["Y", "2b", 0.5, 0, 0.1534], ["Pt", "2a", 0, 0, 0.2847], ["Au", "2b", 0.5, 0, 0.8665], ["In", "4c", 0.1976, 0, 0.7095], ["In", "4c", 0.2953, 0, 0.4419]], "relaxed_in": "r²SCAN", "starting_structure": "a calculated one from the Open Quantum Materials Database"}, "ground_state": {"method": "r²SCAN", "program": "dft", "energy_above_hull_meV_per_atom": 23, "magnetic_order": "none"}, "notes_on_the_results": {"notes": ["The free electrons' plasma energy is 3.48 eV (2.9 along a, 4.0 along b and 3.4 along c). The plasmon is given for light polarised along b, where the crystal conducts best. That polarisation's ε₁ first rises through zero at 0.86 eV, but with an ε₂ of 18 that is too damped to count as a plasmon. The lowest zero that is sharp, or has little loss, is the plasmon at 12.32 eV.", "Up to 8 eV, the mean ε₂ of the transitions between bands has a local peak of 33 at 1.2 eV. For light polarised along b, the ε₂ of the transitions between bands is already over 1 at 0.3 eV, the lowest energy that is looked at, so no onset is given. A clear window, in which it stays under 1 just above the plasmon, is looked for only where the plasmon lies under 5 eV.", "At 633 nm, by axis, ε is −0.72 + 26i along a, 2.2 + 25i along b and −5.8 + 31i along c. Depending on the polarisation, it reflects 58% along a, 56% along b and 64% along c, a contrast of 8 points.", "The absorption of a small sphere of it in water has no strong, clear peak between 0.5 and 5 eV, but rises to 77 μm² per μm³ by 5 eV. The sphere's plasmon needs ε₁ near −3.5 and a small ε₂.", "From 1.85 eV to 3.93 eV, ε₁ is negative for one polarisation and positive for another, and that is the widest of several such stretches. But to count as hyperbolic it has to be larger in size than ε₂ in both, and no such range is 0.05 eV wide. Within that stretch it comes nearest at 3.52 eV, where ε is −5.4 + 16i along a, 2.9 + 14i along b and −2.9 + 9.0i along c."]}, "run_times": {"this_property": ["r²SCAN single point with independent-particle optics (8 atoms, 320 k-points, 80-point k-mesh for the optics, 122 bands, k·p interpolation between the k-points): 93 s on 4 vCPUs (AMD EPYC)."]}}